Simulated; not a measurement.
{"property": "binding energies and charge levels of a defect pair", "host": "monoclinic HfO₂", "formula": "HfO2", "space_group": "P2_1/c", "defect": "Ca on a site of Hf next to Ca on a site of Hf", "symbol": "Ca_Hf–Ca_Hf", "method": "The defects' values and the gaps are calculated by DFT, and not measured. The main ones are the hybrid HSE06's, with PBE0's and r²SCAN's beside them where those were obtained. The program is the DFT code, a plane-wave PAW code, at 420 eV, with one mean-value k-point in each supercell. In every functional the cell is held at r²SCAN's lattice, and the host's sites and the distances between them are r²SCAN's. At each charge r²SCAN relaxed many starts in the small cell (sites, bonds made or broken, spins and random moves), and the best of those in the main cell. HSE06 then relaxed the best few at the charges that might be stable, with further starts where a carrier might settle on one atom. PBE0, whose gap is wider, relaxed HSE06's lowest states again. Charged cells have Kumagai and Oba's correction (Phys. Rev. B 89, 195205), by our own code, with the static permittivity. Band edges are the perfect crystal's in the same functional, a hybrid's from a coarse mesh plus r²SCAN's change to a fine one, and they aren't shifted to the measured gap. As a check of the size, r²SCAN's lowest structures were relaxed again in the large cell. There is no spin–orbit coupling, dispersion term or vibrational energy. Each run's spin is collinear and fixed. Open shells with no net spin were tried only on dangling bonds in a covalent crystal, or where some moments had turned over by themselves. Holes on separate anions were mostly tried only with parallel spins, so their net spin is undecided.", "known_error": "Against 60 measured levels of pairs, most of them in Si and none a deep one in an oxide, this method's HSE06 missed by 0.09 eV on average and by at most 0.42, so close levels or spins may be in the wrong order, and 14 of the 60 came out metastable or at or beyond a band's edge. Against 18 measured binding energies HSE06 missed by 0.21 eV on average and by at most 0.74, nearly always binding too strongly. Other functionals' values weren't checked against measurements. Levels in wide-gap oxides and nitrides are probably less sure, since they move with the share of exact exchange. The large cell moved about 95% of r²SCAN's levels and bindings by 0.09 eV or less, though it tends to move a layered host's further. Searching 61 defects again, with three times the random moves, found a lower state in HSE06 for 5 of them, by 0.2 to 0.5 eV, and at 7 of 183 stable charges.", "definitions": "The two parts are nearest neighbours of their kinds of site, and an interstitial lies beside its partner or on an atom beside it. A binding energy is the separate parts' energy less the pair's, so it's positive where they attract. At a fixed charge the parts share it in the cheapest way that their counted states allow, which may leave a hole (h⁺) or an electron (e⁻) to the crystal. At a given Fermi level each has its own stable charge, and electrons come and go at that level. A neutral defect is the lowest of its neutral state and its charged ones with their carriers given to the crystal, at the band's edge or self-trapped. Each charge has the lowest sites, shape and spin that were found for it, so a level may join states on unlike sites. Levels are thermodynamic. Stable charges, structures and unlabelled values are HSE06's. A level at or just beyond an edge is of a localised state, and may lie inside the real gap, above all where HSE06's is too narrow. Another functional's values are for the same charges, from its own valence band, and may lie outside its own gap. They're left out where no such state was obtained in it, or its lowest isn't counted. A state isn't counted if a carrier has over 30% of its weight spread on the far half of the atoms, so shallow, hydrogen-like levels are missing, and such a donor or acceptor shows as charged across the gap. Nor is one in which the host breaks down at an extreme charge, by joining its anions with more holes than the parts bring or by further atoms leaving their sites, though most that have a milder charge's shape do count, as do most pairs with v_O at +2. Such states weren't searched in full. A state's energy is its cell's less the perfect cell's, with its electrons exchanged at the valence band's top and no reservoir for its atoms. Its nearest atoms are in Å from its middle. An atom's moment is the spin in its share of the cell, which can be a neighbour's dangling bond's. A small v is a vacancy.", "notes_with_values_in_HSE06_unless_they_name_another_method": ["Some of these results are doubtful; see the notes after them."], "band_gap_eV": {"HSE06": 5.69, "PBE0": 6.45, "r2SCAN": 4.59}, "binding_energies": {"at_fixed_charge": [{"reaction": "Ca_Hf(0) + Ca_Hf(0) → Ca_Hf–Ca_Hf(0)", "binding_eV": {"HSE06": 0.36, "PBE0": 0.36}}, {"reaction": "Ca_Hf(-1) + Ca_Hf(0) → Ca_Hf–Ca_Hf(-1)", "binding_eV": {"HSE06": 1.13, "PBE0": 1.13, "r2SCAN": 1.05, "r2SCAN_in_the_large_cell": 1.05}}, {"reaction": "Ca_Hf(-2) + Ca_Hf(0) → Ca_Hf–Ca_Hf(-2)", "binding_eV": {"HSE06": 0.91, "PBE0": 0.92, "r2SCAN": 0.91, "r2SCAN_in_the_large_cell": 0.88}}, {"reaction": "Ca_Hf(-2) + Ca_Hf(-2) → Ca_Hf–Ca_Hf(-4)", "binding_eV": {"HSE06": -0.77, "PBE0": -0.77, "r2SCAN": -0.75, "r2SCAN_in_the_large_cell": -0.74}}], "by_fermi_level_in_HSE06": [{"fermi_level": "the host's own trapped hole's", "reaction": "Ca_Hf(0) + Ca_Hf(0) → Ca_Hf–Ca_Hf(0)", "doubt": "Undecided, since in HSE06 it would move by -1.7 eV with the rearranged states that aren't counted.", "binding_eV": {"HSE06": 0.36}}, {"fermi_level": "mid-gap", "reaction": "Ca_Hf(-2) + Ca_Hf(-2) → Ca_Hf–Ca_Hf(-4)", "binding_eV": {"HSE06": -0.77}}, {"fermi_level": "the conduction band's bottom", "reaction": "Ca_Hf(-2) + Ca_Hf(-2) → Ca_Hf–Ca_Hf(-4)", "binding_eV": {"HSE06": -0.77}}], "between_neutral_defects_in_HSE06": {"binding_eV": {"HSE06": 0.36}, "with_their_carriers_in_the_crystal": []}, "further_apart_in_r2SCAN": {"charge": -4, "about": "Some pairings beyond nearest neighbours, on the nearest pair's kinds of site, each relaxed once at its spin, with no search. A negative energy means that it's bound more strongly.", "pairings": [{"sites_apart_Å": 4.54, "energy_above_the_nearest_pair_eV": {"r2SCAN": -0.24}}]}}, "stable_charges_in_HSE06": [0, -1, -2, -4], "charge_transition_levels": [{"transition": "(0/-1)", "above_valence_band_eV": {"HSE06": 0.78, "PBE0": 1.17}, "below_conduction_band_in_HSE06_eV": 4.9}, {"transition": "(-1/-2)", "above_valence_band_eV": {"HSE06": 1.1, "PBE0": 1.48, "r2SCAN": 0.42, "r2SCAN_in_the_large_cell": 0.44}, "below_conduction_band_in_HSE06_eV": 4.58}, {"transition": "(-2/-4)", "above_valence_band_eV": {"HSE06": 2.06, "PBE0": 2.45, "r2SCAN": 1.23, "r2SCAN_in_the_large_cell": 1.22}, "below_conduction_band_in_HSE06_eV": 3.63}], "levels_of_metastable_charges_between": [{"transition": "(-2/-3)", "above_valence_band_eV": {"HSE06": 2.46, "r2SCAN": 1.49}, "below_conduction_band_in_HSE06_eV": 3.22}, {"transition": "(-3/-4)", "above_valence_band_eV": {"HSE06": 1.65, "r2SCAN": 0.96}, "below_conduction_band_in_HSE06_eV": 4.03}], "parts_alone": {"Ca_Hf": {"stable_charges_in_HSE06": [0, -2], "charge_transition_levels": [{"transition": "(0/-2)", "above_valence_band_eV": {"HSE06": 1.22, "PBE0": 1.6, "r2SCAN": 0.4, "r2SCAN_in_the_large_cell": 0.41}, "below_conduction_band_in_HSE06_eV": 4.47}], "levels_of_metastable_charges_between": [{"transition": "(0/-1)", "above_valence_band_eV": {"HSE06": 1.55, "PBE0": 1.93, "r2SCAN": 0.52, "r2SCAN_in_the_large_cell": 0.55}, "below_conduction_band_in_HSE06_eV": 4.13}, {"transition": "(-1/-2)", "above_valence_band_eV": {"HSE06": 0.89, "PBE0": 1.27, "r2SCAN": 0.27, "r2SCAN_in_the_large_cell": 0.26}, "below_conduction_band_in_HSE06_eV": 4.8}]}}, "states": [{"method": "HSE06", "charge": 0, "stable_for_fermi_levels_eV": [0.0, 0.78], "net_spin_μB": 0, "structure": "One O lies between the sites, with 2 O at 1.42 to 1.44 Å, 2 Ca at 2.31 to 2.61 Å and 1 Hf at 2.83 Å. One Ca lies on a 7-fold site of Hf, with 7 O at 2.22 to 2.31 Å. One Ca lies on a 7-fold site of Hf, with 7 O at 2.18 to 2.61 Å. A 3-fold site of O is empty, 1.28 Å from the O, 2.19 Å from the Ca and 2.15 Å from the Ca.", "energy_eV": {"HSE06": 27821.52}, "of_which_Kumagai_Oba_correction_eV": 0, "nearest_atoms": ["O 0.35 0.74 -0.52", "Ca -1.82 0.96 0.25", "Ca 1.34 -1.66 -0.21", "O 0.25 -0.06 -1.70", "O -0.08 2.10 -0.69", "O -0.61 -2.56 -0.56", "O 2.05 -3.13 1.28", "O -3.30 2.24 1.29", "O -2.43 -0.54 -1.27", "O -2.83 -0.61 1.48", "O 2.47 -3.15 -1.47", "O -0.75 1.74 2.08", "O 2.32 -0.40 1.45", "O -2.71 2.16 -1.51", "Hf 0.93 0.72 2.52", "O 2.91 -0.35 -1.35", "O -0.28 -0.86 2.99", "O 2.45 2.18 -1.46", "O 1.96 2.20 1.20", "Hf 1.87 0.74 -2.92"], "next_state_found": {"method": "HSE06", "higher_by_eV": {"HSE06": 0.09}, "net_spin_μB": 0, "structure": "One Ca lies on a 7-fold site of Hf, with 6 O at 2.18 to 2.42 Å. One O lies between the sites, with 2 O at 1.41 to 1.44 Å, 1 Hf at 2.30 Å and 1 Ca at 2.62 Å. One Ca lies on a 7-fold site of Hf, with 7 O at 2.21 to 2.62 Å. A 3-fold site of O is empty, 2.18 Å from the Ca, 2.26 Å from the O and 2.11 Å from the Ca."}}, {"method": "HSE06", "charge": -1, "stable_for_fermi_levels_eV": [0.78, 1.1], "net_spin_μB": 1, "structure": "One O lies between the sites, with 1 O at 1.31 Å, 1 Hf at 2.39 Å and 2 Ca at 2.41 to 2.51 Å. One Ca lies on a 7-fold site of Hf, with 7 O at 2.21 to 2.51 Å. One Ca lies on a 7-fold site of Hf, with 7 O at 2.15 to 2.47 Å. A 3-fold site of O is empty, 1.64 Å from the O, 2.09 Å from the Ca and 2.21 Å from the Ca. Its largest moments, in μB, are 0.52 on O and 0.39 on O.", "energy_eV": {"HSE06": 27822.303}, "of_which_Kumagai_Oba_correction_eV": 0.321, "nearest_atoms": ["O 0.29 0.35 -0.98", "Ca -1.70 1.15 0.34", "Ca 1.31 -1.61 0.00", "O 0.27 -0.52 -1.96", "O 2.03 -3.00 1.47", "O -0.66 -2.45 -0.40", "O -0.41 2.78 -0.40", "O 2.44 -3.04 -1.30", "O -2.41 -0.40 -1.15", "O -0.80 1.81 2.31", "O -3.30 2.36 1.43", "O 2.27 -0.27 1.60", "O -2.82 -0.45 1.60", "O -2.83 2.29 -1.35", "Hf 0.90 0.86 2.71", "Hf 1.82 0.89 -2.73", "O 2.86 -0.22 -1.17", "O 0.04 1.90 -3.03", "O -0.30 -0.75 3.15", "O 2.39 2.31 -1.28", "O 1.88 2.30 1.35"], "next_state_found": {"method": "HSE06", "higher_by_eV": {"HSE06": 0.05}, "net_spin_μB": 1, "structure": "One O lies between the sites, with 1 O at 1.31 Å, 2 Ca at 2.28 to 2.69 Å and 1 Hf at 2.83 Å. One Ca lies on a 7-fold site of Hf, with 7 O at 2.21 to 2.31 Å. One Ca lies on a 7-fold site of Hf, with 7 O at 2.18 to 2.69 Å. A 3-fold site of O is empty, 1.29 Å from the O, 2.18 Å from the Ca and 2.11 Å from the Ca. Its largest moments, in μB, are 0.51 on O and 0.38 on O."}}, {"method": "HSE06", "charge": -2, "stable_for_fermi_levels_eV": [1.1, 2.06], "net_spin_μB": 0, "structure": "One O lies between the sites, with 1 O at 1.45 Å, 1 Hf at 2.21 Å and 2 Ca at 2.28 to 2.44 Å. One Ca lies on a 7-fold site of Hf, with 7 O at 2.20 to 2.44 Å. One Ca lies on a 7-fold site of Hf, with 7 O at 2.20 to 2.39 Å. A 3-fold site of O is empty, 1.63 Å from the O, 2.00 Å from the Ca and 2.16 Å from the Ca.", "energy_eV": {"HSE06": 27823.406}, "of_which_Kumagai_Oba_correction_eV": 0.846, "nearest_atoms": ["O -0.32 0.33 0.93", "Ca 1.64 1.11 -0.30", "Ca -1.26 -1.54 0.03", "O -0.36 -0.69 1.97", "O 0.48 2.86 0.35", "O 0.72 -2.45 0.34", "O -1.98 -2.99 -1.48", "Hf -1.67 0.83 2.61", "O 2.45 -0.40 1.15", "O -2.42 -3.05 1.29", "O 0.83 1.79 -2.33", "O -2.26 -0.27 -1.64", "Hf -0.87 0.85 -2.72", "O 2.86 2.29 1.34", "O 2.83 -0.46 -1.61", "O 3.31 2.35 -1.43", "O -2.93 -0.22 1.13", "O 0.03 1.92 3.01", "O 0.33 -0.77 -3.17", "O -2.33 2.31 1.23", "O -1.84 2.31 -1.38"], "next_state_found": {"method": "HSE06", "higher_by_eV": {"HSE06": 0.39}, "net_spin_μB": 0, "structure": "One Ca lies on a 7-fold site of Hf, with 7 O at 2.20 to 2.33 Å. One Ca lies on a 7-fold site of Hf, with 7 O at 2.19 to 2.51 Å. Those two atoms are 3.96 Å apart. Of the host's other atoms, these have drawn together: O–O from 2.83 to 1.46 Å."}}, {"method": "HSE06", "charge": -3, "stable_for_fermi_levels_eV": null, "net_spin_μB": 1, "structure": "One Ca lies on a 7-fold site of Hf, with 7 O at 2.17 to 2.46 Å. One Ca lies on a 7-fold site of Hf, with 7 O at 2.20 to 2.40 Å. Those two atoms are 3.97 Å apart. Its largest moments, in μB, are 0.71 on O and 0.24 on O.", "energy_eV": {"HSE06": 27825.87}, "of_which_Kumagai_Oba_correction_eV": 1.585}, {"method": "HSE06", "charge": -4, "stable_for_fermi_levels_eV": [2.06, 5.69], "net_spin_μB": 0, "structure": "One Ca lies on a 7-fold site of Hf, with 7 O at 2.20 to 2.43 Å. One Ca lies on a 7-fold site of Hf, with 7 O at 2.20 to 2.39 Å. Those two atoms are 3.94 Å apart.", "energy_eV": {"HSE06": 27827.524}, "of_which_Kumagai_Oba_correction_eV": 2.498, "nearest_atoms": ["Ca -0.22 1.46 1.30", "Ca 0.22 -1.46 -1.30", "O 2.12 -0.42 -0.98", "O 1.68 0.41 1.65", "O 0.99 3.14 0.55", "O -1.07 0.04 -0.17", "O 1.43 -3.16 -2.05", "O -0.50 0.06 -2.84", "O 1.01 -2.20 0.74", "O 0.57 2.18 3.37", "O -1.89 2.70 2.39", "O -1.40 -0.14 2.57", "O -1.47 -2.72 -0.22", "O -0.98 -2.61 -3.02", "O -1.43 2.66 -0.42"], "next_state_found": {"method": "HSE06", "higher_by_eV": {"HSE06": 0.08}, "net_spin_μB": 0, "structure": "One Ca lies on a 7-fold site of Hf, with 7 O at 2.21 to 2.37 Å. One Ca lies on a 7-fold site of Hf, with 7 O at 2.21 to 2.37 Å. Those two atoms are 3.50 Å apart."}}], "search": {"charges_tried": [-6, -5, -4, -3, -2, -1, 0, 1], "r2SCAN_relaxations_in_the_small_cell": 402, "r2SCAN_relaxations_in_the_main_cell": 41, "HSE06_relaxations": 44}, "host_crystal": {"lattice": "relaxed in r²SCAN", "primitive_cell_Å": ["5.1140 0.0000 -0.0063", "0.0000 5.1815 0.0000", "-0.8642 0.0000 5.2243"], "atoms_Å": ["Hf 0.8923 0.2168 1.5230", "Hf 3.3574 4.9648 3.6950", "Hf 3.7896 2.8075 1.0828", "Hf 0.4602 2.3740 4.1351", "O -0.1845 3.8465 2.7241", "O 4.4343 1.3350 2.4938", "O 4.0022 1.2557 5.1060", "O 0.2476 3.9258 0.1120", "O 1.6318 0.8613 3.4243", "O 2.6180 4.3202 1.7937", "O 2.1859 3.4521 4.4058", "O 2.0639 1.7294 0.8121"], "static_permittivity_in_r2SCAN_xx_yy_zz": [19.8, 18.3, 15.0], "supercells": {"small": {"atoms": 96, "nearest_image_Å": 10.6}, "main": {"atoms": 144, "nearest_image_Å": 12.4, "matrix": [[-1, 2, -1], [1, 2, 1], [2, -1, -1]], "k_point": [0.23, -0.23, -0.208]}, "large": {"atoms": 288, "nearest_image_Å": 15.9}}}, "notes_on_the_results": {"notes_with_values_in_HSE06_unless_they_name_another_method": ["Ca_Hf–Ca_Hf(0) has more of the host's atoms off their sites than at -4, so its further carriers may be held by the rearranged host as much as by the defect.", "Ca_Hf–Ca_Hf(-1) has more of the host's atoms off their sites than at -4, so its further carriers may be held by the rearranged host as much as by the defect.", "Ca_Hf–Ca_Hf(-2) has more of the host's atoms off their sites than at -4, so its further carriers may be held by the rearranged host as much as by the defect.", "Ca_Hf–Ca_Hf(+1) has a state in which atoms of the host have joined or left their sites to take the further holes, which isn't counted. It would lie under the less positive charges for a Fermi level below 0.47 eV.", "Ca_Hf(0) has more of the host's atoms off their sites than at -2, so its further carriers may be held by the rearranged host as much as by the defect.", "Ca_Hf(+1) has a state in which atoms of the host have joined or left their sites to take the further holes, which isn't counted. It would lie under the less positive charges for a Fermi level below 0.74 eV.", "Ca_Hf(+2) has a state in which atoms of the host have joined or left their sites to take the further holes, which isn't counted. It would lie under the less positive charges for a Fermi level below 0.63 eV.", "In HSE06 the host traps a hole by itself, 0.10 eV from the band's edge, so a further one that a defect holds no more than 0.05 eV deeper isn't counted."]}, "run_times": ["search of many r²SCAN relaxations, four at a time, in the small cell, 10 runs (96 atoms): 1,322 to 4,998 s each on 16 vCPUs (AMD EPYC, Intel Xeon).", "r²SCAN relaxation, in the main cell, 43 runs: 79 to 746 s each on 8 vCPUs (AMD EPYC, Intel Xeon).", "HSE06 band edges, in the primitive cell (12 atoms): 17 s on 32 vCPUs (AMD EPYC).", "r²SCAN band edges, in the primitive cell, 2 runs (12 atoms): 8 to 42 s each on 32 vCPUs (AMD EPYC).", "HSE06 relaxation, in the main cell, 45 runs: 7 to 68 s each on one H100.", "r²SCAN relaxation, in the large cell: 94 s on 32 vCPUs (AMD EPYC).", "r²SCAN relaxation, in the large cell, 4 runs: 6 to 14 s each on one H100.", "PBE0 relaxation, in the main cell, 5 runs: 6 to 12 s each on one H100.", "PBE0 band edges, in the primitive cell (12 atoms): 15 s on 32 vCPUs (AMD EPYC)."]}